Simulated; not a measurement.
{"formula": "Fe3Ir", "space_group": "Pmmn", "property": "plasma frequency and Fermi velocity", "method": {"name": "r²SCAN", "program": "The DFT code and BoltzTraP2 26.3.1", "known_error": "In our tests on 28 metals, its plasma frequencies missed the measured ones by 13% in the median and were mostly too high, most of all in the magnets Fe and FeSn, at 1.7 and 2.6 times the measured."}, "notes": ["BoltzTraP2 interpolated the bands from 1155 irreducible k-points. The sums over the Fermi surface are at 300 K, without spin–orbit coupling. The plasma frequency is Drude's, unscreened. All electrons are taken to have one mean free path λ, which isn't calculated. Correlations that make electrons heavier are left out.", "These are the figures of the magnetic order that is given, and can change much with that order.", "The remaining notes are on the crystal's structure and ground state.", "r²SCAN puts the magnetic metals Cr, Fe and Co too low in energy beside many of their compounds, so one that has been made can seem unstable, most of all where that element is among its competing phases.", "r²SCAN can give a metal moments that are too large, or that the real one lacks, and can choose the wrong order."], "caution": "The crystal's structure or ground state is in some doubt; see the notes after the results.", "structure": {"origin_choice": 2, "cell": {"a": 4.319, "b": 5.08, "c": 4.568}, "sites": [["Fe", "2a", 0.25, 0.25, 0.1575], ["Fe", "4e", 0.25, 0.0079, 0.6619], ["Ir", "2b", 0.25, 0.75, 0.1584]], "relaxed_in": "r²SCAN", "starting_structure": "a calculated one from the Alexandria database"}, "values": {"plasma_frequency_eV": 3.21, "rms_fermi_velocity_1e5_m_per_s": 2.69, "resistivity_times_mean_free_path_1e-16_ohm_m2": 13.6, "lowest_plasma_frequency_eV": 2.55, "highest_plasma_frequency_eV": 3.66, "resistivity_times_mean_free_path_along_best_axis_1e-16_ohm_m2": 10.2, "resistivity_times_mean_free_path_along_worst_axis_1e-16_ohm_m2": 21.0}, "ground_state": {"method": "r²SCAN", "program": "dft", "energy_above_hull_meV_per_atom": 159, "magnetic_order": "antiferromagnetic"}, "notes_on_the_results": {"notes": ["The plasma frequency is 3.66 eV along b, 3.31 along a and 2.55 along c, with a root mean square of 3.21. On their own k-mesh, these sums have 0.68 states per eV and atom at the Fermi level.", "The resistivity times λ is 10.2 × 10⁻¹⁶ Ω m² along b, 13.3 along a and 21.0 along c, with a harmonic mean of 13.6.", "The remaining notes are on the crystal's structure and ground state.", "The crystal lies 159 meV per atom above another structure of this formula, one built by analogy with a form of Fe₃Co, in space group P4/mmm.", "Against the structure on which the magnetic orders were first compared, the lowest one's relaxation strains the crystal by up to 2.6% and shifts atoms by up to 0.08 Å."]}, "run_times": {"this_property": ["r²SCAN single point with band energies, 11 runs (16 atoms, 448 k-points, spin-polarised): from 24 s (bands at 80 k-points) to 68 s (bands at 320 k-points) on 16 vCPUs (AMD EPYC), summing to 9.1 min.", "BoltzTraP2, band interpolation and Boltzmann transport, 4 runs (16 atoms, 24 bands): from 5 s (80 irreducible k-points) to 12 s (1,155 irreducible k-points) on 4 vCPUs (AMD EPYC), summing to 31 s.", "Together these used 2.4 vCPU-hours."]}}